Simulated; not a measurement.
{"formula": "Sr2CaIn2Bi4", "space_group": "C2/m", "property": "plasma frequency and Fermi velocity", "method": {"name": "r²SCAN+rVV10", "program": "The DFT code and BoltzTraP2 26.3.1", "known_error": "In our tests on 28 metals, its plasma frequencies missed the measured ones by 13% in the median and were mostly too high, most of all in the magnets Fe and FeSn, at 1.7 and 2.6 times the measured."}, "notes": ["BoltzTraP2 interpolated the bands from 531 irreducible k-points. The sums over the Fermi surface are at 300 K, without spin–orbit coupling. The plasma frequency is Drude's, unscreened. All electrons are taken to have one mean free path λ, which isn't calculated. Correlations that make electrons heavier are left out."], "structure": {"cell": {"a": 16.843, "b": 4.955, "c": 7.604, "beta": 111.28}, "sites": [["Sr", "4i", 0.1281, 0, 0.5995], ["Ca", "2a", 0, 0, 0], ["In", "4i", 0.3341, 0, 0.0006], ["Bi", "4i", 0.2128, 0, 0.2328], ["Bi", "4i", 0.5087, 0, 0.2824]], "relaxed_in": "r²SCAN+rVV10", "starting_structure": "a calculated one from the Alexandria database"}, "values": {"plasma_frequency_eV": 3.09, "rms_fermi_velocity_1e5_m_per_s": 6.53, "resistivity_times_mean_free_path_1e-16_ohm_m2": 38.0, "lowest_plasma_frequency_eV": 1.41, "highest_plasma_frequency_eV": 3.9, "resistivity_times_mean_free_path_along_best_axis_1e-16_ohm_m2": 25.8, "resistivity_times_mean_free_path_along_worst_axis_1e-16_ohm_m2": 108}, "ground_state": {"method": "r²SCAN+rVV10", "program": "dft", "energy_above_hull_meV_per_atom": 31, "magnetic_order": "none"}, "notes_on_the_results": {"notes": ["The plasma frequency is 3.90 eV at 2° from c, 3.38 along b and 1.41 at 2° from the normal to the bc plane, with a root mean square of 3.09. On their own k-mesh, these sums have 0.28 states per eV and atom at the Fermi level.", "The resistivity times λ is 25.8 × 10⁻¹⁶ Ω m² at 2° from c, 32.4 along b and 108 at 2° from the normal to the bc plane, with a harmonic mean of 38.0."]}, "run_times": {"this_property": ["r²SCAN+rVV10 single point with band energies, 5 runs (9 atoms, 160 k-points): from 12 s (bands at 80 k-points) to 27 s (bands at 531 k-points) on 16 vCPUs (AMD EPYC), summing to 1.8 min.", "BoltzTraP2, band interpolation and Boltzmann transport, 3 runs (9 atoms, 3 bands): from 4 s (221 irreducible k-points) to 5 s (531 irreducible k-points) on 4 vCPUs (AMD EPYC), summing to 14 s.", "Together these used 29 vCPU-minutes."]}}